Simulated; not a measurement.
{"material": "amorphous Ti₀.₇Si₀.₃O₁.₂₂N₀.₅₂ on 4H-SiC", "family": "amorphous insulators on GaN and silicon carbide", "design": {"channel": "4H-SiC", "host": "Ti", "guest": "Si", "share": 0.3, "nitrogen": 0.3}, "what": "one periodic stack of amorphous Ti₀.₇Si₀.₃O₁.₂₂N₀.₅₂ and 4H-SiC(0001), with two interfaces", "formula": "Ti28C120H24N24O56Si132", "method": "Quenched from the melt with the learned potential PET-MAD, and partly relaxed in r²SCAN with the channel's inner planes held. The barriers use this stack's line-up, HSE06 edges for the channel, and dielectric-dependent PBE0 edges for the vibrating glass. The channel is two mirrored halves, whose backs are capped with hydrogen and face each other across a gap.", "check_against_measurements": {"summary": "Barriers for holes were compared with 18 photoemission values from three groups, mostly of simple oxides on GaN. A change of insulator within one group's values was 0.63 eV off, against 1.03 eV for predicting no change, but among the metal oxides alone it was hardly better than predicting no change. Barriers for electrons failed the same check (1.6 eV off, no better than no change), and oxynitrides, the interface's own dipole and the other properties are unchecked.", "properties": {"barrier for holes": {"bar": "missed, with an error in a change of 0.63 eV, where 0.5 was allowed and predicting no change gives 1.03", "least_change_taken_as_resolved": "0.65 eV"}}, "failed": {"barrier for electrons": "an error in a change of 1.63 eV, against a bar of 0.50 and 1.60 for predicting no change"}}, "known_limit": "Against 12 measured cases on GaN and SiC, ten of this method's conduction edges were within about 0.8 eV, as often high as low. MgO's was about 3 eV too low, and that of an oxide of Al and Ti 1.5 eV too high. So a change in the barrier for electrons between insulators was no better than predicting none.", "caveats": ["By our own rule, a cell is partly crystallised if its cations' strongest Bragg peak is over half a perfect crystal's. Glassy ones have 0.15 to 0.4 of it, and some lie between.", "The hybrid's gaps of these glasses can miss those of real films by about 2 eV either way. Silica's is 9.9 eV against a measured 8.9 (Afanas'ev and Stesmans, 2000), and MgO's barriers on GaN are 2.3 eV for holes and 0.1 for electrons, against a measured 1.2 and 2.8 (Supardan and colleagues, 2019)."], "quench_ps": 14.1, "partly_crystallised": false, "strongest_bragg_peak_of_the_cations": 0.219, "barriers_ev": {"electrons": -0.076, "holes": 0.848}, "r2scan_gap_at_one_k_point_ev": 1.731, "largest_force_left_ev_angstrom": 0.145, "structure_from_learned_potential": {"lattice_angstrom": [[9.228, 5.328, 0.0], [-9.228, 5.328, 0.0], [0.0, 0.0, 45.516]], "sites_fractional": [["Si", 0.9976, 0.4971, 0.6013], ["Si", 0.168, 0.8338, 0.6019], ["Si", 0.0017, 0.0032, 0.6019], ["Si", 0.1674, 0.3334, 0.6029], ["Si", 0.3315, 0.6665, 0.6024], ["Si", 0.331, 0.1677, 0.6023], ["Si", 0.4974, 0.4995, 0.6024], ["Si", 0.6658, 0.8385, 0.6026], ["Si", 0.4998, 0.0015, 0.6004], ["Si", 0.6617, 0.3324, 0.6007], ["Si", 0.8352, 0.6657, 0.6043], ["Si", 0.8306, 0.1671, 0.6007], ["C", 0.1648, 0.666, 0.5883], ["C", 0.3329, 0.0011, 0.5883], ["C", 0.1664, 0.1681, 0.5877], ["C", 0.3326, 0.501, 0.5884], ["C", 0.4983, 0.833, 0.588], ["C", 0.4966, 0.3344, 0.5875], ["C", 0.6677, 0.6691, 0.5907], ["C", 0.8332, 0.0009, 0.5882], ["C", 0.6657, 0.1675, 0.587], ["C", 0.8318, 0.5, 0.5884], ["C", 0.9999, 0.8335, 0.5894], ["C", 0.9993, 0.3314, 0.5883], ["Si", 0.1664, 0.6666, 0.5468], ["Si", 0.3331, 0.0002, 0.5467], ["Si", 0.1668, 0.1673, 0.5467], ["Si", 0.3331, 0.4999, 0.547], ["Si", 0.4996, 0.8329, 0.5467], ["Si", 0.4988, 0.3335, 0.5466], ["Si", 0.667, 0.6672, 0.5477], ["Si", 0.8334, 0.0002, 0.5467], ["Si", 0.6665, 0.1669, 0.5461], ["Si", 0.8331, 0.5004, 0.5469], ["Si", 0.9998, 0.8331, 0.5473], ["Si", 1.0, 0.3327, 0.5467], ["C", 0.1667, 0.5, 0.5331], ["C", 0.3333, 0.8333, 0.5331], ["C", 0.1667, 1.0, 0.5331], ["C", 0.3333, 0.3333, 0.5331], ["C", 0.5, 0.6667, 0.5331], ["C", 0.5, 0.1667, 0.5331], ["C", 0.6667, 0.5, 0.5331], ["C", 0.8333, 0.8333, 0.5331], ["C", 0.6667, 1.0, 0.5331], ["C", 0.8333, 0.3333, 0.5331], ["C", 0.0, 0.6667, 0.5331], ["C", 0.0, 0.1667, 0.5331], ["Si", 0.1667, 0.5, 0.4914], ["Si", 0.3333, 0.8333, 0.4914], ["Si", 0.1667, 1.0, 0.4914], ["Si", 0.3333, 0.3333, 0.4914], ["Si", 0.5, 0.6667, 0.4914], ["Si", 0.5, 0.1667, 0.4914], ["Si", 0.6667, 0.5, 0.4914], ["Si", 0.8333, 0.8333, 0.4914], ["Si", 0.6667, 1.0, 0.4914], ["Si", 0.8333, 0.3333, 0.4914], ["Si", 0.0, 0.6667, 0.4914], ["Si", 0.0, 0.1667, 0.4914], ["C", 0.1667, 0.6667, 0.4776], ["C", 0.3333, 0.0, 0.4776], ["C", 0.1667, 0.1667, 0.4776], ["C", 0.3333, 0.5, 0.4776], ["C", 0.5, 0.8333, 0.4776], ["C", 0.5, 0.3333, 0.4776], ["C", 0.6667, 0.6667, 0.4776], ["C", 0.8333, 0.0, 0.4776], ["C", 0.6667, 0.1667, 0.4776], ["C", 0.8333, 0.5, 0.4776], ["C", 0.0, 0.8333, 0.4776], ["C", 0.0, 0.3333, 0.4776], ["Si", 0.1667, 0.6667, 0.4361], ["Si", 0.3333, 0.0, 0.4361], ["Si", 0.1667, 0.1667, 0.4361], ["Si", 0.3333, 0.5, 0.4361], ["Si", 0.5, 0.8333, 0.4361], ["Si", 0.5, 0.3333, 0.4361], ["Si", 0.6667, 0.6667, 0.4361], ["Si", 0.8333, 0.0, 0.4361], ["Si", 0.6667, 0.1667, 0.4361], ["Si", 0.8333, 0.5, 0.4361], ["Si", 0.0, 0.8333, 0.4361], ["Si", 0.0, 0.3333, 0.4361], ["C", 1.0, 0.5, 0.4224], ["C", 0.1667, 0.8333, 0.4224], ["C", 0.0, 0.0, 0.4224], ["C", 0.1667, 0.3333, 0.4224], ["C", 0.3333, 0.6667, 0.4224], ["C", 0.3333, 0.1667, 0.4224], ["C", 0.5, 0.5, 0.4224], ["C", 0.6667, 0.8333, 0.4224], ["C", 0.5, 1.0, 0.4224], ["C", 0.6667, 0.3333, 0.4224], ["C", 0.8333, 0.6667, 0.4224], ["C", 0.8333, 0.1667, 0.4224], ["Si", 1.0, 0.5, 0.3808], ["Si", 0.1667, 0.8333, 0.3808], ["Si", 0.0, 0.0, 0.3808], ["Si", 0.1667, 0.3333, 0.3808], ["Si", 0.3333, 0.6667, 0.3808], ["Si", 0.3333, 0.1667, 0.3808], ["Si", 0.5, 0.5, 0.3808], ["Si", 0.6667, 0.8333, 0.3808], ["Si", 0.5, 1.0, 0.3808], ["Si", 0.6667, 0.3333, 0.3808], ["Si", 0.8333, 0.6667, 0.3808], ["Si", 0.8333, 0.1667, 0.3808], ["C", 0.1667, 0.6667, 0.367], ["C", 0.3333, 0.0, 0.367], ["C", 0.1667, 0.1667, 0.367], ["C", 0.3333, 0.5, 0.367], ["C", 0.5, 0.8333, 0.367], ["C", 0.5, 0.3333, 0.367], ["C", 0.6667, 0.6667, 0.367], ["C", 0.8333, 0.0, 0.367], ["C", 0.6667, 0.1667, 0.367], ["C", 0.8333, 0.5, 0.367], ["C", 0.0, 0.8333, 0.367], ["C", 0.0, 0.3333, 0.367], ["H", 0.1667, 0.6667, 0.3434], ["H", 0.3333, 0.0, 0.3434], ["H", 0.1667, 0.1667, 0.3434], ["H", 0.3333, 0.5, 0.3434], ["H", 0.5, 0.8333, 0.3434], ["H", 0.5, 0.3333, 0.3434], ["H", 0.6667, 0.6667, 0.3434], ["H", 0.8333, 0.0, 0.3434], ["H", 0.6667, 0.1667, 0.3434], ["H", 0.8333, 0.5, 0.3434], ["H", 0.0, 0.8333, 0.3434], ["H", 0.0, 0.3333, 0.3434], ["Si", 0.0066, 0.5047, 0.0013], ["Si", 0.1667, 0.8333, 0.0021], ["Si", 0.997, 0.0027, 0.9984], ["Si", 0.1665, 0.3364, 0.0003], ["Si", 0.3355, 0.6691, 0.0007], ["Si", 0.3315, 0.1646, 0.0009], ["Si", 0.4972, 0.5, 0.0006], ["Si", 0.6661, 0.83, 0.9989], ["Si", 0.5076, 0.0041, 0.9981], ["Si", 0.6646, 0.3381, 0.9971], ["Si", 0.8355, 0.6691, 0.9984], ["Si", 0.8327, 0.1772, 0.0006], ["C", 0.1703, 0.67, 0.015], ["C", 0.3365, 0.9997, 0.0133], ["C", 0.1644, 0.1673, 0.0134], ["C", 0.3326, 0.5016, 0.0145], ["C", 0.5026, 0.8357, 0.0129], ["C", 0.4991, 0.3336, 0.0138], ["C", 0.6679, 0.6659, 0.0134], ["C", 0.8307, 0.0035, 0.0119], ["C", 0.6652, 0.1725, 0.0135], ["C", 0.8346, 0.5016, 0.0122], ["C", 0.9989, 0.8363, 0.0136], ["C", 0.0019, 0.3363, 0.0146], ["Si", 0.1675, 0.6672, 0.056], ["Si", 0.3346, 0.0001, 0.0552], ["Si", 0.166, 0.1667, 0.0551], ["Si", 0.3332, 0.5001, 0.0556], ["Si", 0.5007, 0.834, 0.0549], ["Si", 0.5004, 0.3334, 0.0552], ["Si", 0.6672, 0.6665, 0.0551], ["Si", 0.8328, 0.0005, 0.0546], ["Si", 0.6659, 0.168, 0.055], ["Si", 0.8327, 0.4998, 0.0546], ["Si", 0.9992, 0.8338, 0.0552], ["Si", 0.0003, 0.3337, 0.0557], ["C", 0.1667, 0.5, 0.069], ["C", 0.3333, 0.8333, 0.069], ["C", 0.1667, 1.0, 0.069], ["C", 0.3333, 0.3333, 0.069], ["C", 0.5, 0.6667, 0.069], ["C", 0.5, 0.1667, 0.069], ["C", 0.6667, 0.5, 0.069], ["C", 0.8333, 0.8333, 0.069], ["C", 0.6667, 1.0, 0.069], ["C", 0.8333, 0.3333, 0.069], ["C", 0.0, 0.6667, 0.069], ["C", 0.0, 0.1667, 0.069], ["Si", 0.1667, 0.5, 0.1106], ["Si", 0.3333, 0.8333, 0.1106], ["Si", 0.1667, 1.0, 0.1106], ["Si", 0.3333, 0.3333, 0.1106], ["Si", 0.5, 0.6667, 0.1106], ["Si", 0.5, 0.1667, 0.1106], ["Si", 0.6667, 0.5, 0.1106], ["Si", 0.8333, 0.8333, 0.1106], ["Si", 0.6667, 1.0, 0.1106], ["Si", 0.8333, 0.3333, 0.1106], ["Si", 0.0, 0.6667, 0.1106], ["Si", 0.0, 0.1667, 0.1106], ["C", 0.1667, 0.6667, 0.1245], ["C", 0.3333, 0.0, 0.1245], ["C", 0.1667, 0.1667, 0.1245], ["C", 0.3333, 0.5, 0.1245], ["C", 0.5, 0.8333, 0.1245], ["C", 0.5, 0.3333, 0.1245], ["C", 0.6667, 0.6667, 0.1245], ["C", 0.8333, 0.0, 0.1245], ["C", 0.6667, 0.1667, 0.1245], ["C", 0.8333, 0.5, 0.1245], ["C", 0.0, 0.8333, 0.1245], ["C", 0.0, 0.3333, 0.1245], ["Si", 0.1667, 0.6667, 0.166], ["Si", 0.3333, 0.0, 0.166], ["Si", 0.1667, 0.1667, 0.166], ["Si", 0.3333, 0.5, 0.166], ["Si", 0.5, 0.8333, 0.166], ["Si", 0.5, 0.3333, 0.166], ["Si", 0.6667, 0.6667, 0.166], ["Si", 0.8333, 0.0, 0.166], ["Si", 0.6667, 0.1667, 0.166], ["Si", 0.8333, 0.5, 0.166], ["Si", 0.0, 0.8333, 0.166], ["Si", 0.0, 0.3333, 0.166], ["C", 1.0, 0.5, 0.1797], ["C", 0.1667, 0.8333, 0.1797], ["C", 0.0, 0.0, 0.1797], ["C", 0.1667, 0.3333, 0.1797], ["C", 0.3333, 0.6667, 0.1797], ["C", 0.3333, 0.1667, 0.1797], ["C", 0.5, 0.5, 0.1797], ["C", 0.6667, 0.8333, 0.1797], ["C", 0.5, 1.0, 0.1797], ["C", 0.6667, 0.3333, 0.1797], ["C", 0.8333, 0.6667, 0.1797], ["C", 0.8333, 0.1667, 0.1797], ["Si", 1.0, 0.5, 0.2213], ["Si", 0.1667, 0.8333, 0.2213], ["Si", 0.0, 0.0, 0.2213], ["Si", 0.1667, 0.3333, 0.2213], ["Si", 0.3333, 0.6667, 0.2213], ["Si", 0.3333, 0.1667, 0.2213], ["Si", 0.5, 0.5, 0.2213], ["Si", 0.6667, 0.8333, 0.2213], ["Si", 0.5, 1.0, 0.2213], ["Si", 0.6667, 0.3333, 0.2213], ["Si", 0.8333, 0.6667, 0.2213], ["Si", 0.8333, 0.1667, 0.2213], ["C", 0.1667, 0.6667, 0.2351], ["C", 0.3333, 0.0, 0.2351], ["C", 0.1667, 0.1667, 0.2351], ["C", 0.3333, 0.5, 0.2351], ["C", 0.5, 0.8333, 0.2351], ["C", 0.5, 0.3333, 0.2351], ["C", 0.6667, 0.6667, 0.2351], ["C", 0.8333, 0.0, 0.2351], ["C", 0.6667, 0.1667, 0.2351], ["C", 0.8333, 0.5, 0.2351], ["C", 0.0, 0.8333, 0.2351], ["C", 0.0, 0.3333, 0.2351], ["H", 0.1667, 0.6667, 0.2586], ["H", 0.3333, 0.0, 0.2586], ["H", 0.1667, 0.1667, 0.2586], ["H", 0.3333, 0.5, 0.2586], ["H", 0.5, 0.8333, 0.2586], ["H", 0.5, 0.3333, 0.2586], ["H", 0.6667, 0.6667, 0.2586], ["H", 0.8333, 0.0, 0.2586], ["H", 0.6667, 0.1667, 0.2586], ["H", 0.8333, 0.5, 0.2586], ["H", 0.0, 0.8333, 0.2586], ["H", 0.0, 0.3333, 0.2586], ["Ti", 0.1644, 0.4026, 0.7541], ["Ti", 0.7604, 0.6137, 0.7837], ["O", 0.4945, 0.6149, 0.9129], ["N", 0.1516, 0.5663, 0.7327], ["O", 0.4882, 0.4915, 0.6388], ["N", 0.0029, 0.0023, 0.9605], ["O", 0.3675, 0.0612, 0.745], ["N", 0.6973, 0.4721, 0.6858], ["O", 0.1632, 0.3522, 0.9638], ["O", 0.7636, 0.9625, 0.7335], ["N", 0.3315, 0.1626, 0.9631], ["Ti", 0.1673, 0.9973, 0.9449], ["O", 0.0936, 0.7957, 0.9127], ["Ti", 0.3312, 0.1878, 0.72], ["N", 0.6625, 0.4503, 0.8018], ["N", 0.4796, 0.4846, 0.9626], ["Ti", 0.5181, 0.4743, 0.8913], ["O", 0.6662, 0.8721, 0.6384], ["O", 0.8347, 0.7664, 0.6916], ["O", 0.4171, 0.3182, 0.9154], ["O", 0.6514, 0.03, 0.8477], ["N", 0.6947, 0.5281, 0.9089], ["Si", 0.3396, 0.6652, 0.7301], ["O", 0.3259, 0.8574, 0.6855], ["O", 0.8346, 0.2152, 0.9654], ["Ti", 0.1031, 0.7298, 0.8203], ["O", 0.5465, 0.089, 0.7973], ["Si", 0.5529, 0.7128, 0.8201], ["Ti", 0.0151, 0.9758, 0.8331], ["N", 0.179, 0.1006, 0.8532], ["Ti", 0.4991, 0.0168, 0.7168], ["Ti", 0.3099, 0.0201, 0.6676], ["Ti", 0.6873, 0.0984, 0.9333], ["O", 0.9969, 0.4845, 0.637], ["O", 0.5916, 0.742, 0.8559], ["Ti", 0.9023, 0.0412, 0.769], ["O", 0.8714, 0.9792, 0.8544], ["O", 0.2417, 0.8946, 0.8022], ["Si", 0.8493, 0.6372, 0.6758], ["Ti", 0.1762, 0.9608, 0.8808], ["N", 0.3653, 0.3594, 0.6883], ["N", 0.6386, 0.3464, 0.9587], ["O", 0.0357, 0.0533, 0.7974], ["O", 0.3683, 0.0169, 0.8806], ["O", 0.6025, 0.2495, 0.848], ["O", 0.1666, 0.6012, 0.832], ["Si", 0.6319, 0.0131, 0.8113], ["O", 0.6531, 0.6249, 0.744], ["O", 0.011, 0.0162, 0.6376], ["O", 0.666, 0.1661, 0.7322], ["O", 0.3398, 0.6622, 0.9643], ["Ti", 0.7839, 0.8016, 0.7278], ["N", 0.1699, 0.3328, 0.6409], ["Si", 0.7279, 0.3982, 0.9243], ["O", 0.1832, 0.8339, 0.6383], ["Ti", 0.3409, 0.4918, 0.6662], ["Ti", 0.6995, 0.69, 0.9363], ["O", 0.5168, 0.0079, 0.6367], ["N", 0.4626, 0.3931, 0.853], ["O", 0.0516, 0.8238, 0.8499], ["Ti", 0.1351, 0.1543, 0.6637], ["O", 0.8565, 0.5088, 0.7383], ["O", 0.7811, 0.0634, 0.7942], ["O", 0.1765, 0.4628, 0.9157], ["Ti", 0.5252, 0.3394, 0.6649], ["O", 0.1566, 0.825, 0.9657], ["O", 0.4226, 0.6279, 0.7014], ["N", 0.3693, 0.5589, 0.7542], ["O", 0.6115, 0.9701, 0.9016], ["N", 0.4775, 0.165, 0.6905], ["N", 0.1902, 0.0548, 0.6919], ["N", 0.0109, 0.647, 0.6874], ["O", 0.3958, 0.5728, 0.8162], ["O", 0.9824, 0.1761, 0.6838], ["O", 0.9047, 0.4644, 0.9216], ["O", 0.3269, 0.6634, 0.6383], ["Ti", 0.0103, 0.348, 0.936], ["O", 0.8454, 0.6617, 0.64], ["Si", 0.9528, 0.0261, 0.9249], ["O", 0.5409, 0.0145, 0.9624], ["O", 0.1289, 0.4195, 0.7913], ["Si", 0.5455, 0.3373, 0.8268], ["Si", 0.9919, 0.5294, 0.7162], ["O", 0.6667, 0.8067, 0.9631], ["Ti", 0.3729, 0.0691, 0.7877], ["N", 0.6602, 0.2278, 0.9091], ["Si", 0.2217, 0.4918, 0.8209], ["Ti", 0.566, 0.112, 0.8754], ["Ti", 0.7092, 0.9088, 0.8749], ["Si", 0.6602, 0.0117, 0.652], ["O", 0.0343, 0.5226, 0.9658], ["N", 0.8457, 0.6734, 0.9592], ["N", 0.3751, 0.2232, 0.8095], ["Ti", 0.3365, 0.5277, 0.9404], ["O", 0.6409, 0.3251, 0.6357], ["O", 0.1707, 0.5098, 0.6785], ["N", 0.9813, 0.213, 0.7459], ["O", 0.5285, 0.8407, 0.8072], ["O", 0.8092, 0.1586, 0.6377], ["Ti", 0.8496, 0.1613, 0.7157], ["Si", 0.466, 0.324, 0.95], ["Ti", 0.457, 0.4903, 0.7295], ["O", 0.432, 0.8394, 0.735], ["O", 0.9127, 0.8645, 0.7561], ["Ti", 0.1888, 0.6981, 0.6661], ["O", 0.807, 0.8681, 0.9116], ["N", 0.1112, 0.0454, 0.9097], ["Ti", 0.6922, 0.3596, 0.7197], ["N", 0.9111, 0.1588, 0.919], ["O", 0.2681, 0.2968, 0.7409], ["N", 0.3212, 0.1607, 0.6399], ["O", 0.6926, 0.7212, 0.8044], ["O", 0.5293, 0.3497, 0.7359], ["Si", 0.2932, 0.2683, 0.8389], ["O", 0.6522, 0.0228, 0.6867], ["Ti", 0.0021, 0.352, 0.6652], ["O", 0.1943, 0.3471, 0.8388], ["O", 0.9528, 0.6692, 0.7976], ["N", 0.8954, 0.3552, 0.6997], ["Ti", 0.0061, 0.6624, 0.941]]}, "structure_after_r2scan": {"lattice_angstrom": [[9.228, 5.328, 0.0], [-9.228, 5.328, 0.0], [0.0, 0.0, 45.516]], "sites_fractional": [["Si", 0.9983, 0.4966, 0.6017], ["Si", 0.1676, 0.832, 0.602], ["Si", 0.0011, 0.0012, 0.6019], ["Si", 0.1676, 0.332, 0.6032], ["Si", 0.3319, 0.6655, 0.6025], ["Si", 0.3314, 0.1658, 0.6025], ["Si", 0.498, 0.4983, 0.6025], ["Si", 0.6662, 0.837, 0.6027], ["Si", 0.5002, 0.0001, 0.6006], ["Si", 0.6621, 0.3313, 0.6008], ["Si", 0.8353, 0.6642, 0.6046], ["Si", 0.8304, 0.1658, 0.6009], ["C", 0.1651, 0.665, 0.5884], ["C", 0.3332, 0.9994, 0.5885], ["C", 0.1664, 0.1666, 0.588], ["C", 0.3329, 0.4998, 0.5887], ["C", 0.4985, 0.8319, 0.5881], ["C", 0.497, 0.3332, 0.5877], ["C", 0.668, 0.6679, 0.591], ["C", 0.8334, 0.9999, 0.5883], ["C", 0.6658, 0.1665, 0.5872], ["C", 0.8323, 0.499, 0.5887], ["C", 0.9996, 0.832, 0.5896], ["C", 0.9994, 0.3307, 0.5887], ["Si", 0.1664, 0.6664, 0.5469], ["Si", 0.3332, 0.9999, 0.5468], ["Si", 0.1669, 0.1671, 0.5468], ["Si", 0.3331, 0.4996, 0.5471], ["Si", 0.4995, 0.8326, 0.5468], ["Si", 0.4988, 0.3332, 0.5467], ["Si", 0.6671, 0.667, 0.5478], ["Si", 0.8334, 1.0, 0.5468], ["Si", 0.6665, 0.1667, 0.5462], ["Si", 0.8332, 0.5002, 0.5471], ["Si", 0.9997, 0.8327, 0.5474], ["Si", 1.0, 0.3324, 0.5469], ["C", 0.1667, 0.5, 0.5331], ["C", 0.3333, 0.8333, 0.5331], ["C", 0.1667, 1.0, 0.5331], ["C", 0.3333, 0.3333, 0.5331], ["C", 0.5, 0.6667, 0.5331], ["C", 0.5, 0.1667, 0.5331], ["C", 0.6667, 0.5, 0.5331], ["C", 0.8333, 0.8333, 0.5331], ["C", 0.6667, 1.0, 0.5331], ["C", 0.8333, 0.3333, 0.5331], ["C", 0.0, 0.6667, 0.5331], ["C", 0.0, 0.1667, 0.5331], ["Si", 0.1667, 0.5, 0.4914], ["Si", 0.3333, 0.8333, 0.4914], ["Si", 0.1667, 1.0, 0.4914], ["Si", 0.3333, 0.3333, 0.4914], ["Si", 0.5, 0.6667, 0.4914], ["Si", 0.5, 0.1667, 0.4914], ["Si", 0.6667, 0.5, 0.4914], ["Si", 0.8333, 0.8333, 0.4914], ["Si", 0.6667, 1.0, 0.4914], ["Si", 0.8333, 0.3333, 0.4914], ["Si", 0.0, 0.6667, 0.4914], ["Si", 0.0, 0.1667, 0.4914], ["C", 0.1667, 0.6667, 0.4776], ["C", 0.3333, 0.0, 0.4776], ["C", 0.1667, 0.1667, 0.4776], ["C", 0.3333, 0.5, 0.4776], ["C", 0.5, 0.8333, 0.4776], ["C", 0.5, 0.3333, 0.4776], ["C", 0.6667, 0.6667, 0.4776], ["C", 0.8333, 0.0, 0.4776], ["C", 0.6667, 0.1667, 0.4776], ["C", 0.8333, 0.5, 0.4776], ["C", 0.0, 0.8333, 0.4776], ["C", 0.0, 0.3333, 0.4776], ["Si", 0.1667, 0.6667, 0.4361], ["Si", 0.3333, 0.0, 0.4361], ["Si", 0.1667, 0.1667, 0.4361], ["Si", 0.3333, 0.5, 0.4361], ["Si", 0.5, 0.8333, 0.4361], ["Si", 0.5, 0.3333, 0.4361], ["Si", 0.6667, 0.6667, 0.4361], ["Si", 0.8333, 0.0, 0.4361], ["Si", 0.6667, 0.1667, 0.4361], ["Si", 0.8333, 0.5, 0.4361], ["Si", 0.0, 0.8333, 0.4361], ["Si", 0.0, 0.3333, 0.4361], ["C", 1.0, 0.5, 0.4224], ["C", 0.1667, 0.8333, 0.4224], ["C", 0.0, 0.0, 0.4224], ["C", 0.1667, 0.3333, 0.4224], ["C", 0.3333, 0.6667, 0.4224], ["C", 0.3333, 0.1667, 0.4224], ["C", 0.5, 0.5, 0.4224], ["C", 0.6667, 0.8333, 0.4224], ["C", 0.5, 1.0, 0.4224], ["C", 0.6667, 0.3333, 0.4224], ["C", 0.8333, 0.6667, 0.4224], ["C", 0.8333, 0.1667, 0.4224], ["Si", 1.0, 0.5, 0.3808], ["Si", 0.1667, 0.8333, 0.3808], ["Si", 0.0, 0.0, 0.3808], ["Si", 0.1667, 0.3333, 0.3808], ["Si", 0.3333, 0.6667, 0.3808], ["Si", 0.3333, 0.1667, 0.3808], ["Si", 0.5, 0.5, 0.3808], ["Si", 0.6667, 0.8333, 0.3808], ["Si", 0.5, 1.0, 0.3808], ["Si", 0.6667, 0.3333, 0.3808], ["Si", 0.8333, 0.6667, 0.3808], ["Si", 0.8333, 0.1667, 0.3808], ["C", 0.1667, 0.6667, 0.367], ["C", 0.3333, 0.0, 0.367], ["C", 0.1667, 0.1667, 0.367], ["C", 0.3333, 0.5, 0.367], ["C", 0.5, 0.8333, 0.367], ["C", 0.5, 0.3333, 0.367], ["C", 0.6667, 0.6667, 0.367], ["C", 0.8333, 0.0, 0.367], ["C", 0.6667, 0.1667, 0.367], ["C", 0.8333, 0.5, 0.367], ["C", 0.0, 0.8333, 0.367], ["C", 0.0, 0.3333, 0.367], ["H", 0.1667, 0.6667, 0.3434], ["H", 0.3333, 0.0, 0.3434], ["H", 0.1667, 0.1667, 0.3434], ["H", 0.3333, 0.5, 0.3434], ["H", 0.5, 0.8333, 0.3434], ["H", 0.5, 0.3333, 0.3434], ["H", 0.6667, 0.6667, 0.3434], ["H", 0.8333, 0.0, 0.3434], ["H", 0.6667, 0.1667, 0.3434], ["H", 0.8333, 0.5, 0.3434], ["H", 0.0, 0.8333, 0.3434], ["H", 0.0, 0.3333, 0.3434], ["Si", 0.0058, 0.5027, 0.0012], ["Si", 0.1663, 0.8314, 0.0018], ["Si", 0.998, 0.0011, 0.9986], ["Si", 0.1665, 0.3351, 0.0003], ["Si", 0.3352, 0.6675, 0.0006], ["Si", 0.3319, 0.1643, 0.0011], ["Si", 0.4977, 0.4995, 0.0008], ["Si", 0.6664, 0.8291, 0.9992], ["Si", 0.5081, 0.0019, 0.9983], ["Si", 0.6637, 0.3354, 0.9972], ["Si", 0.8355, 0.667, 0.9985], ["Si", 0.8327, 0.1752, 0.0004], ["C", 0.1701, 0.6686, 0.0149], ["C", 0.3363, 0.9982, 0.0131], ["C", 0.1648, 0.1666, 0.0135], ["C", 0.3326, 0.5006, 0.0145], ["C", 0.5023, 0.8337, 0.0131], ["C", 0.4995, 0.3332, 0.014], ["C", 0.6683, 0.6651, 0.0136], ["C", 0.8315, 0.0025, 0.0119], ["C", 0.6655, 0.1708, 0.0136], ["C", 0.8341, 0.4994, 0.0123], ["C", 0.9993, 0.8348, 0.0136], ["C", 0.0016, 0.3349, 0.0146], ["Si", 0.1675, 0.667, 0.0559], ["Si", 0.3345, 0.9995, 0.055], ["Si", 0.1659, 0.1666, 0.0551], ["Si", 0.333, 0.4999, 0.0556], ["Si", 0.5005, 0.8335, 0.0549], ["Si", 0.5003, 0.3332, 0.0552], ["Si", 0.6672, 0.6662, 0.0551], ["Si", 0.8329, 0.0003, 0.0546], ["Si", 0.666, 0.1677, 0.055], ["Si", 0.8326, 0.4993, 0.0546], ["Si", 0.9992, 0.8334, 0.0551], ["Si", 0.0002, 0.3334, 0.0556], ["C", 0.1667, 0.5, 0.069], ["C", 0.3333, 0.8333, 0.069], ["C", 0.1667, 1.0, 0.069], ["C", 0.3333, 0.3333, 0.069], ["C", 0.5, 0.6667, 0.069], ["C", 0.5, 0.1667, 0.069], ["C", 0.6667, 0.5, 0.069], ["C", 0.8333, 0.8333, 0.069], ["C", 0.6667, 1.0, 0.069], ["C", 0.8333, 0.3333, 0.069], ["C", 0.0, 0.6667, 0.069], ["C", 0.0, 0.1667, 0.069], ["Si", 0.1667, 0.5, 0.1106], ["Si", 0.3333, 0.8333, 0.1106], ["Si", 0.1667, 1.0, 0.1106], ["Si", 0.3333, 0.3333, 0.1106], ["Si", 0.5, 0.6667, 0.1106], ["Si", 0.5, 0.1667, 0.1106], ["Si", 0.6667, 0.5, 0.1106], ["Si", 0.8333, 0.8333, 0.1106], ["Si", 0.6667, 1.0, 0.1106], ["Si", 0.8333, 0.3333, 0.1106], ["Si", 0.0, 0.6667, 0.1106], ["Si", 0.0, 0.1667, 0.1106], ["C", 0.1667, 0.6667, 0.1245], ["C", 0.3333, 0.0, 0.1245], ["C", 0.1667, 0.1667, 0.1245], ["C", 0.3333, 0.5, 0.1245], ["C", 0.5, 0.8333, 0.1245], ["C", 0.5, 0.3333, 0.1245], ["C", 0.6667, 0.6667, 0.1245], ["C", 0.8333, 0.0, 0.1245], ["C", 0.6667, 0.1667, 0.1245], ["C", 0.8333, 0.5, 0.1245], ["C", 0.0, 0.8333, 0.1245], ["C", 0.0, 0.3333, 0.1245], ["Si", 0.1667, 0.6667, 0.166], ["Si", 0.3333, 0.0, 0.166], ["Si", 0.1667, 0.1667, 0.166], ["Si", 0.3333, 0.5, 0.166], ["Si", 0.5, 0.8333, 0.166], ["Si", 0.5, 0.3333, 0.166], ["Si", 0.6667, 0.6667, 0.166], ["Si", 0.8333, 0.0, 0.166], ["Si", 0.6667, 0.1667, 0.166], ["Si", 0.8333, 0.5, 0.166], ["Si", 0.0, 0.8333, 0.166], ["Si", 0.0, 0.3333, 0.166], ["C", 1.0, 0.5, 0.1797], ["C", 0.1667, 0.8333, 0.1797], ["C", 0.0, 0.0, 0.1797], ["C", 0.1667, 0.3333, 0.1797], ["C", 0.3333, 0.6667, 0.1797], ["C", 0.3333, 0.1667, 0.1797], ["C", 0.5, 0.5, 0.1797], ["C", 0.6667, 0.8333, 0.1797], ["C", 0.5, 1.0, 0.1797], ["C", 0.6667, 0.3333, 0.1797], ["C", 0.8333, 0.6667, 0.1797], ["C", 0.8333, 0.1667, 0.1797], ["Si", 1.0, 0.5, 0.2213], ["Si", 0.1667, 0.8333, 0.2213], ["Si", 0.0, 0.0, 0.2213], ["Si", 0.1667, 0.3333, 0.2213], ["Si", 0.3333, 0.6667, 0.2213], ["Si", 0.3333, 0.1667, 0.2213], ["Si", 0.5, 0.5, 0.2213], ["Si", 0.6667, 0.8333, 0.2213], ["Si", 0.5, 1.0, 0.2213], ["Si", 0.6667, 0.3333, 0.2213], ["Si", 0.8333, 0.6667, 0.2213], ["Si", 0.8333, 0.1667, 0.2213], ["C", 0.1667, 0.6667, 0.2351], ["C", 0.3333, 0.0, 0.2351], ["C", 0.1667, 0.1667, 0.2351], ["C", 0.3333, 0.5, 0.2351], ["C", 0.5, 0.8333, 0.2351], ["C", 0.5, 0.3333, 0.2351], ["C", 0.6667, 0.6667, 0.2351], ["C", 0.8333, 0.0, 0.2351], ["C", 0.6667, 0.1667, 0.2351], ["C", 0.8333, 0.5, 0.2351], ["C", 0.0, 0.8333, 0.2351], ["C", 0.0, 0.3333, 0.2351], ["H", 0.1667, 0.6667, 0.2586], ["H", 0.3333, 0.0, 0.2586], ["H", 0.1667, 0.1667, 0.2586], ["H", 0.3333, 0.5, 0.2586], ["H", 0.5, 0.8333, 0.2586], ["H", 0.5, 0.3333, 0.2586], ["H", 0.6667, 0.6667, 0.2586], ["H", 0.8333, 0.0, 0.2586], ["H", 0.6667, 0.1667, 0.2586], ["H", 0.8333, 0.5, 0.2586], ["H", 0.0, 0.8333, 0.2586], ["H", 0.0, 0.3333, 0.2586], ["Ti", 0.1652, 0.3932, 0.7539], ["Ti", 0.7619, 0.5862, 0.7828], ["O", 0.4993, 0.6142, 0.9129], ["N", 0.1507, 0.5598, 0.7336], ["O", 0.488, 0.4876, 0.6391], ["N", 0.0065, 0.9985, 0.9605], ["O", 0.3678, 0.0527, 0.7446], ["N", 0.6955, 0.4677, 0.6863], ["O", 0.1652, 0.3509, 0.9639], ["O", 0.7646, 0.9562, 0.7345], ["N", 0.3314, 0.1639, 0.9633], ["Ti", 0.1707, 0.9965, 0.9452], ["O", 0.088, 0.7762, 0.9113], ["Ti", 0.3328, 0.1807, 0.7198], ["N", 0.6653, 0.4247, 0.8013], ["N", 0.4852, 0.4874, 0.9627], ["Ti", 0.5215, 0.4717, 0.8903], ["O", 0.6667, 0.8696, 0.6385], ["O", 0.8348, 0.7601, 0.6924], ["O", 0.4132, 0.3213, 0.9157], ["O", 0.6463, 0.003, 0.8482], ["N", 0.6918, 0.5165, 0.9091], ["Si", 0.339, 0.6584, 0.7302], ["O", 0.323, 0.8515, 0.6857], ["O", 0.8347, 0.2105, 0.9652], ["Ti", 0.1064, 0.7104, 0.82], ["O", 0.5434, 0.0629, 0.7979], ["Si", 0.5597, 0.689, 0.82], ["Ti", 0.0159, 0.9561, 0.8321], ["N", 0.1777, 0.0809, 0.853], ["Ti", 0.4999, 0.0092, 0.7166], ["Ti", 0.3132, 0.0174, 0.6674], ["Ti", 0.6882, 0.0863, 0.9338], ["O", 0.0024, 0.4869, 0.6376], ["O", 0.5929, 0.7151, 0.8562], ["Ti", 0.9048, 0.0326, 0.7688], ["O", 0.8698, 0.9534, 0.8545], ["O", 0.2397, 0.8762, 0.8014], ["Si", 0.8488, 0.6314, 0.676], ["Ti", 0.1755, 0.9403, 0.8806], ["N", 0.3685, 0.3573, 0.6888], ["N", 0.6359, 0.3419, 0.9588], ["O", 0.0394, 0.0408, 0.7976], ["O", 0.3674, 0.9979, 0.882], ["O", 0.6062, 0.2281, 0.8482], ["O", 0.1779, 0.588, 0.8322], ["Si", 0.6324, 0.9901, 0.8115], ["O", 0.6521, 0.6158, 0.7447], ["O", 0.0102, 0.0128, 0.6378], ["O", 0.6645, 0.1584, 0.7325], ["O", 0.3407, 0.6604, 0.9642], ["Ti", 0.7819, 0.793, 0.7285], ["N", 0.1703, 0.3291, 0.6415], ["Si", 0.7239, 0.385, 0.9243], ["O", 0.1818, 0.8308, 0.6385], ["Ti", 0.3415, 0.4866, 0.6662], ["Ti", 0.6926, 0.6816, 0.9375], ["O", 0.5174, 0.006, 0.6372], ["N", 0.4664, 0.3715, 0.8533], ["O", 0.0555, 0.8048, 0.8494], ["Ti", 0.1349, 0.1494, 0.6634], ["O", 0.8532, 0.5008, 0.7389], ["O", 0.7859, 0.0497, 0.7956], ["O", 0.1786, 0.459, 0.9158], ["Ti", 0.526, 0.336, 0.6647], ["O", 0.1536, 0.822, 0.9654], ["O", 0.4218, 0.6221, 0.7015], ["N", 0.3694, 0.5526, 0.7541], ["O", 0.6181, 0.9602, 0.9018], ["N", 0.4804, 0.1622, 0.6906], ["N", 0.192, 0.0498, 0.692], ["N", 0.009, 0.6397, 0.688], ["O", 0.4019, 0.5502, 0.8157], ["O", 0.9857, 0.1722, 0.6844], ["O", 0.9003, 0.4523, 0.9221], ["O", 0.3256, 0.6602, 0.6385], ["Ti", 0.0102, 0.3417, 0.9357], ["O", 0.8459, 0.6581, 0.6404], ["Si", 0.9537, 0.0163, 0.9245], ["O", 0.542, 0.0094, 0.9628], ["O", 0.1326, 0.4024, 0.7917], ["Si", 0.5482, 0.315, 0.827], ["Si", 0.9908, 0.5235, 0.7169], ["O", 0.6683, 0.8058, 0.9634], ["Ti", 0.3741, 0.0501, 0.7872], ["N", 0.6569, 0.2131, 0.9098], ["Si", 0.2286, 0.4746, 0.8209], ["Ti", 0.566, 0.0929, 0.876], ["Ti", 0.7076, 0.8872, 0.8746], ["Si", 0.6612, 0.009, 0.652], ["O", 0.0329, 0.5189, 0.9658], ["N", 0.8434, 0.6674, 0.9595], ["N", 0.3777, 0.2011, 0.8102], ["Ti", 0.3377, 0.5264, 0.94], ["O", 0.6414, 0.3226, 0.6359], ["O", 0.171, 0.5052, 0.6792], ["N", 0.981, 0.2048, 0.7464], ["O", 0.5373, 0.8176, 0.8068], ["O", 0.8098, 0.1568, 0.6381], ["Ti", 0.8524, 0.1556, 0.7155], ["Si", 0.4658, 0.3244, 0.9498], ["Ti", 0.457, 0.4824, 0.7294], ["O", 0.4337, 0.8328, 0.7353], ["O", 0.9139, 0.8558, 0.756], ["Ti", 0.1865, 0.6931, 0.6656], ["O", 0.8069, 0.8584, 0.9121], ["N", 0.1101, 0.0298, 0.9094], ["Ti", 0.6887, 0.3501, 0.7194], ["N", 0.914, 0.1512, 0.9198], ["O", 0.27, 0.2907, 0.7412], ["N", 0.3226, 0.1586, 0.6403], ["O", 0.6997, 0.6949, 0.8052], ["O", 0.53, 0.3421, 0.7364], ["Si", 0.2961, 0.2493, 0.8391], ["O", 0.6541, 0.0174, 0.6868], ["Ti", 0.0042, 0.3497, 0.6653], ["O", 0.1999, 0.3314, 0.8397], ["O", 0.9538, 0.6461, 0.798], ["N", 0.8979, 0.3488, 0.7005], ["Ti", 0.001, 0.6539, 0.9407]]}, "definitions": "The barrier for holes is the channel's valence edge less the insulator's, and that for electrons is the insulator's conduction edge less the channel's. By our own rule, the glass's valence edge passes over one filled level for every 20 anions, which in oxides usually puts it 0.2 to 0.7 eV under the highest, and with nitrogen can put it further. Its conduction edge passes over up to as many empty levels that are spread over fewer than ten atoms.", "run_times": ["r²SCAN and HSE06 on the channel's crystal (8 atoms): 8 s on 16 vCPUs (Intel Xeon).", "melt, quench and vibrations of the glass with PET-MAD, 6 runs (110 atoms): 1,357 to 1,511 s each on 4 vCPUs (Intel Xeon).", "r²SCAN relaxation of the glass in the DFT code, 6 runs (110 atoms): 198 to 431 s each on 16 vCPUs (AMD EPYC, Intel Xeon).", "levels of the glass in the DFT code, once with HSE06 and twice with dielectric-dependent PBE0, 6 runs (110 atoms): 346 to 658 s each on 16 vCPUs (AMD EPYC, Intel Xeon).", "melt and quench of the insulator on the channel with PET-MAD, 10 runs (288 atoms): 726 to 2,466 s each on 16 vCPUs (AMD EPYC, Intel Xeon).", "r²SCAN relaxation of the stack in the DFT code, 10 runs (384 atoms): 196 to 513 s each on 16 vCPUs (AMD EPYC, Intel Xeon)."]}